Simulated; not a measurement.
{"formula": "SrTeS2", "space_group": "C2/c", "property": "electric field gradients and quadrupole couplings", "method": {"name": "r²SCAN+rVV10", "program": "dft", "known_error": "In our tests on 74 crystals, 83 quadrupole couplings of various elements lay typically 10% from the measured ones, and within 25% four times in five, though small ones can be far off."}, "notes": ["The gradients are for atoms at rest. Vzz is the tensor's principal value of largest size. A coupling is the size of eQVzz/h, for the isotope's tabulated quadrupole moment Q (Stone, IAEA, INDC(NDS)-0833, 2021).", "Spin–orbit coupling is left out, which can move the gradients at and beside Te. In our tests it moved some heavy elements' by next to nothing, and Bi's in Bi₂Se₃ by over half.", "The remaining notes are on the crystal's structure and ground state.", "Without spin–orbit coupling, a narrow gap in r²SCAN+rVV10 of a compound of Sb, Te, Hg or Tl can be too wide as well as too narrow."], "caution": "Some of these results are doubtful; see the notes after them.", "structure": {"cell": {"a": 8.267, "b": 7.835, "c": 7.735, "beta": 116.31}, "sites": [["Sr", "4e", 0, 0.1553, 0.25], ["Te", "4e", 0, 0.6555, 0.25], ["S", "8f", 0.2536, 0.0473, 0.6568]], "relaxed_in": "r²SCAN+rVV10", "starting_structure": "a calculated one from the Alexandria database"}, "values": {"sites": {"Sr": {"Vzz_1e21_V_per_m2": -3.48, "asymmetry": 0.82, "isotope": "87Sr", "quadrupole_coupling_size_MHz": 25.7, "highest_NQR_line_MHz": 4.04}, "Te": {"Vzz_1e21_V_per_m2": -102, "asymmetry": 0.27}, "S": {"Vzz_1e21_V_per_m2": 21.6, "asymmetry": 0.18, "Vzz_axis": "towards a neighbouring Te", "isotope": "33S", "quadrupole_coupling_size_MHz": 36.2, "highest_NQR_line_MHz": 18.2}}}, "ground_state": {"method": "r²SCAN+rVV10", "program": "dft", "energy_above_hull_meV_per_atom": 67, "magnetic_order": "none"}, "notes_on_the_results": {"notes": ["By Löwdin's projections, S's p orbital along the axis of Vzz holds 1.19 electrons, and the two across it 1.74 each on average. These counts move charge from anions to cations, so they compare only between sites with like neighbours, and to about 0.03 electron. In our tests such counts followed large changes of a gradient, but not always those of about 10%.", "Where the asymmetry is near 1, Vzz's sign and axis say little."]}, "run_times": {"this_property": ["r²SCAN+rVV10 single point with electric field gradients (8 atoms, 192 k-points): 18 s on 4 vCPUs (AMD EPYC).", "r²SCAN+rVV10 single point (8 atoms, 192 k-points): 25 s on 4 vCPUs (Intel Xeon).", "Together these used 2.9 vCPU-minutes."]}}